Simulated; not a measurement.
{"formula": "RbK2Hg2Br7", "space_group": "I4/mmm", "property": "electric field gradients and quadrupole couplings", "method": {"name": "r²SCAN+rVV10", "program": "dft", "known_error": "These runs use's own PAW data, which differ from the ground state's."}, "notes": ["The gradients are for atoms at rest. Vzz is the tensor's principal value of largest size. A coupling is the size of eQVzz/h, for the isotope's tabulated quadrupole moment Q (Stone, IAEA, INDC(NDS)-0833, 2021). A site's number counts its element's sites in the structure's order.", "Spin–orbit coupling is left out, which can move the gradients at and beside Hg. In our tests it moved some heavy elements' by next to nothing, and Bi's in Bi₂Se₃ by over half.", "We haven't compared a gradient at Hg with measurement, so the known error doesn't cover it."], "caution": "The crystal's structure or ground state is in some doubt; see the notes after the results.", "values": {"sites": {"Rb": {"Vzz_1e21_V_per_m2": 0.75, "asymmetry": 0.0, "isotope": "87Rb", "quadrupole_coupling_size_MHz": 2.43, "highest_NQR_line_MHz": 1.21}, "K": {"Vzz_1e21_V_per_m2": -0.71, "asymmetry": 0.0, "isotope": "39K", "quadrupole_coupling_size_MHz": 1.04, "highest_NQR_line_MHz": 0.521}, "Hg": {"Vzz_1e21_V_per_m2": -7.43, "asymmetry": 0.0, "Vzz_axis": "along c (towards a neighbouring Br)", "isotope": "201Hg", "quadrupole_coupling_size_MHz": 69.6, "highest_NQR_line_MHz": 34.8}, "Br1": {"Vzz_1e21_V_per_m2": 34.7, "asymmetry": 0.0, "isotope": "79Br", "quadrupole_coupling_size_MHz": 259, "highest_NQR_line_MHz": 130}, "Br2": {"Vzz_1e21_V_per_m2": 27.9, "asymmetry": 0.0, "isotope": "79Br", "quadrupole_coupling_size_MHz": 208, "highest_NQR_line_MHz": 104}, "Br3": {"Vzz_1e21_V_per_m2": 29.6, "asymmetry": 0.14, "isotope": "79Br", "quadrupole_coupling_size_MHz": 221, "highest_NQR_line_MHz": 111}}}, "structure": {"cell": {"a": 5.546, "c": 26.767}, "sites": [["Rb", "2a", 0, 0, 0], ["K", "4e", 0, 0, 0.1747], ["Hg", "4e", 0, 0, 0.3949], ["Br", "2b", 0, 0, 0.5], ["Br", "4e", 0, 0, 0.2948], ["Br", "8g", 0, 0.5, 0.0974]], "relaxed_in": "r²SCAN+rVV10", "starting_structure": "a calculated one from the Alexandria database"}, "ground_state": {"method": "r²SCAN+rVV10", "program": "dft", "energy_above_hull_meV_per_atom": 58, "magnetic_order": "none"}, "notes_on_the_results": {"notes": ["The remaining notes are on the crystal's structure and ground state.", "The crystal's relaxation began in space group C2/m with 12 atoms in the primitive cell, and ended within 0.03 Å of the higher symmetry of space group I4/mmm.", "In r²SCAN+rVV10, a gap as narrow as this crystal's is often half the real one, or less."]}, "run_times": {"this_property": ["r²SCAN+rVV10 single point with electric field gradients (12 atoms, 120 k-points): 43 s on 4 vCPUs (Intel Xeon)."]}}